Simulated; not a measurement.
{"formula": "Ga7AlAs8", "space_group": "F-43m", "property": "a dopant's or impurity's charge states, levels and formation energy", "of": {"defect": "interstitial Cr"}, "series": ["Guests between the atoms in Ga7AlAs8 (F-43m)", "Cr between the atoms in different crystals"], "results": {"r²SCAN": {"method": {"name": "r²SCAN supercell at one k-point, searched from several starting structures in PBEsol, corrected for its size, and set against HSE06's band edges, with the energies of the states that are stable or nearly so from a larger supercell of 128 atoms at four k-points", "program": "VASP 6.6.1 for the supercells and the alignment of the band edges, and our DFT code for the host's permittivities, gap in HSE06 and competing phases, with our own scripts for the search, the relaxations and the size correction", "known_error": "As it's run here, against 10 measured levels of interstitials (all in Si or Ge), this method was 0.08 eV off on average, or 7% of the gap (18% at worst), where guessing mid-gap is 27% off. Any that it didn't find in the gap (2) count as at its edge. That passed our mark. The tests of the method as it's run here weren't blind: the calculation, and our rules for which values count, were refined after results on those cases had been seen, though nothing was fitted to them. Formation energies were checked only for 8 interstitial 3d metals in Si, and were 0.43 eV (16%) from measured ones on average, and mostly too low.", "formation_energies": "They are VASP's, all raised by 0.03 eV, which is our DFT code's difference from it on single points at a charge of +1, each with its own elements. That is because VASP's PAW files here are lighter."}, "values": {"host_band_gap_in_HSE06_eV": 1.48, "stable_charges": [1, 0], "further_charges_may_be_stable": true, "transition_levels": [{"charges": "+1/0", "above_valence_band_eV": null, "below_conduction_band_eV": null}], "formation_energy_with_fermi_level_at_valence_band_top_eV": {"+2": 1.27, "+1": 1.21, "0": null}, "formation_energy_with_fermi_level_in_mid_gap_eV": 1.95, "growth_for_these_energies": {"favours_the_defect": "most", "chemical_potentials_from_elements_at_0_K_eV": {"Cr": -0.07}, "in_equilibrium_with": ["solid CrGa (structure by analogy)", "solid CrAs from the Materials Project", "solid GaAs from the Materials Project"]}, "unpaired_electrons": {"+1": 5}}, "bader_charges": {"method": "Bader's partition of r²SCAN's density in our DFT code, on VASP's structures and spins, in units of e. They are usually much smaller than formal charges.", "by_the_cell's_charge": {"+1": {"guest": 0.77, "nearest_neighbours": [{"element": "Ga", "count": 6, "mean_charge": 0.73, "in_the_perfect_crystal": 0.77}, {"element": "As", "count": 4, "mean_charge": -1.15, "in_the_perfect_crystal": -1.11}]}}}, "second_code": {"method": "Our DFT code repeated the stable states in r²SCAN as single points on VASP's structures and spins, with its own PAW files and its own energies of the elements. It then searched each for a lower electronic state, with the spin free and the atoms held. The structures, the band edges, any change in a larger supercell and any hydrogen-like estimate are taken from the first calculation, so those aren't checked.", "formation_energy_from_the_elements_in_mid_gap": {"VASP_eV": 1.85, "dft_eV": 1.88}, "search_by_charge": {"+1": "It found no state more than 0.05 eV lower."}}}, "HSE06": {"method": {"name": "HSE06 supercell at one k-point, with the atoms relaxed from where r²SCAN left them after a search in PBEsol, and corrected for its size, with r²SCAN's changes of energy in a larger supercell of 128 atoms at four k-points", "program": "Our DFT code, after the semilocal runs in VASP 6.6.1, with our own scripts for the search, the relaxations and the size correction", "known_error": "As it's run here, against 9 measured levels of interstitials (all in Si or Ge), this method was 0.13 eV off on average, or 12% of the gap (28% at worst), where guessing mid-gap is 26% off. Any that it didn't find in the gap (2) count as at its edge. That missed our pass mark, since it lacked over a fifth of the levels. It gave no value for 1 more. The tests of the method as it's run here weren't blind: the calculation, and our rules for which values count, were refined after results on those cases had been seen, though nothing was fitted to them."}, "values": {"host_band_gap_eV": 1.48, "stable_charges": [1, 0], "further_charges_may_be_stable": true, "transition_levels": [{"charges": "+1/0", "above_valence_band_eV": null, "below_conduction_band_eV": null}]}}, "DD-RSH-CAM": {"method": {"name": "DD-RSH-CAM supercell at one k-point, with the atoms relaxed from where r²SCAN left them after a search in PBEsol, and corrected for its size, with r²SCAN's changes of energy in a larger supercell of 128 atoms at four k-points", "program": "Our DFT code, after the semilocal runs in VASP 6.6.1, with our own scripts for the search, the relaxations and the size correction", "known_error": "As it's run here, against 9 measured levels of interstitials (all in Si or Ge), this method was 0.23 eV off on average, or 20% of the gap (54% at worst), and mostly too high, where guessing mid-gap is 26% off. Any that it didn't find in the gap (2) count as at its edge. That missed our pass mark, since it lacked over a fifth of the levels. It gave no value for 1 more. The tests of the method as it's run here weren't blind: the calculation, and our rules for which values count, were refined after results on those cases had been seen, though nothing was fitted to them."}, "values": {"host_band_gap_eV": 1.71, "stable_charges": [2, 1, 0], "further_charges_may_be_stable": true, "transition_levels": [{"charges": "+2/+1", "above_valence_band_eV": 0.14, "below_conduction_band_eV": 1.57}, {"charges": "+1/0", "above_valence_band_eV": null, "below_conduction_band_eV": null}]}}}, "formation_energy_from_the_elements_in_mid_gap": {"about": "The guest comes from its element at 0 K, and any atom that it replaces returns to its own, so no compound limits their chemical potentials. The Fermi level is in the middle of HSE06's gap, and each method has its own lowest charge there. The elements have r²SCAN's structures and magnetic orders in each method, but for weak moments and moves worth under 0.05 eV, and any change that r²SCAN found in a larger supercell is added in each. Unless it's noted otherwise, the r²SCAN and rev-vdW-DF2 values are VASP's, shifted by our DFT code's difference from it on single points in r²SCAN. The HSE06 value comes from the same code and supercells as its levels, with no dispersion forces. The rev-vdW-DF2 value comes from single points in VASP on r²SCAN's structures and spins, at each charge within 0.5 eV of the lowest in r²SCAN. HSE06's and rev-vdW-DF2's formation energies haven't been checked against measurements.", "r²SCAN": {"program": "VASP, shifted towards our DFT code", "charge": 1, "energy_eV": 1.88}, "HSE06": {"no_value": "It isn't settled in this method."}, "rev-vdW-DF2": {"program": "VASP, shifted towards our DFT code", "charge": 1, "energy_eV": 2.36}, "agreement": {"on_the_sign": "they agree", "spread_eV": 0.48, "spread_as_percent_of_the_mean_size": 23}}, "explaining_quantities": {"about": "These are for the first supercell, and the charges that came out stable, except those whose energy is only an estimate. Each functional relaxes from the last one's structure, and stops once it's predicted to gain under 8 meV more (16 in r²SCAN, after its first step), so distances may be a few hundredths of an Å off its own minimum, or still the last one's. One k-point can split bonds that should be equal, by as much as 6% for a soft centre in a narrow gap, and so a splitting of that size doesn't show a real distortion. A guest's move off its site may be false too. Orbitals are Kohn–Sham ones at the supercell's one k-point, which misses the band edges, and count from that functional's own valence-band top with no correction for the cell's charge, so they aren't transition levels. The nearest atoms needn't all be bonded.", "host_band_edges_on_r²SCAN's_structure_with_the_mean_potentials_aligned": {"r²SCAN": {"valence_band_top_eV": 0.0, "conduction_band_bottom_eV": 1.06}, "HSE06": {"valence_band_top_eV": -0.17, "conduction_band_bottom_eV": 1.31}}, "host_static_permittivity_in_r²SCAN_principal_values": [13.1, 13.1, 13.1], "r²SCAN": {"moments_and_shares": "within VASP's atomic spheres", "by_charge": {"+1": {"nearest_atoms_Å": {"As": [2.53, 2.54, 2.54, 2.57], "Ga": [2.88, 2.88, 2.89, 2.91, 2.91, 2.91]}, "largest_move_of_a_host_atom_Å": 0.1, "the_cell's_moment_μB": 5, "moment_on_the_guest_μB": 3.58, "highest_filled_orbital": {"eV": 0.1, "percent_on_the_guest": 47}, "lowest_empty_orbital": {"eV": 1.49, "percent_on_the_guest": 1}}}}, "HSE06": {"moments_and_shares": "Hirshfeld's and Voronoi's, in our DFT code", "by_charge": {"+1": {"is_settled": false, "no_atom_moved_in_this_functional": true, "nearest_atoms_Å": {"As": [2.53, 2.54, 2.54, 2.57], "Ga": [2.88, 2.88, 2.89, 2.91, 2.91, 2.91]}, "largest_move_of_a_host_atom_Å": 0.1, "the_cell's_moment_μB": 5, "moment_on_the_guest_μB": 3.99, "highest_filled_orbital": {"eV": -0.05, "percent_on_the_guest": 19}, "lowest_empty_orbital": {"eV": 1.91, "percent_on_the_guest": 1}}}}, "DD-RSH-CAM": {"moments_and_shares": "Hirshfeld's and Voronoi's, in our DFT code", "by_charge": {"+2": {"nearest_atoms_Å": {"Ga": [2.67, 2.67, 2.68], "Al": [2.69], "As": [2.73, 2.76, 2.82, 2.83, 2.85, 2.86]}, "largest_move_of_a_host_atom_Å": 0.24, "the_cell's_moment_μB": 4, "moment_on_the_guest_μB": 3.68, "highest_filled_orbital": {"eV": -0.29, "percent_on_the_guest": 1}, "lowest_empty_orbital": {"eV": 1.54, "percent_on_the_guest": 52}}, "+1": {"nearest_atoms_Å": {"As": [2.55, 2.55, 2.55, 2.58], "Ga": [2.89, 2.89, 2.9, 2.9, 2.91, 2.91]}, "largest_move_of_a_host_atom_Å": 0.1, "the_cell's_moment_μB": 5, "moment_on_the_guest_μB": 4.13, "highest_filled_orbital": {"eV": -0.13, "percent_on_the_guest": 10}, "lowest_empty_orbital": {"eV": 2.03, "percent_on_the_guest": 1}}}}}, "structure": {"host": {"relaxed_in": "r²SCAN", "relaxed_by": "our DFT code", "cell": {"a": 11.34}, "sites": [["Ga", "4a", 0, 0, 0], ["Ga", "24g", 0.0002, 0.25, 0.25], ["Al", "4b", 0.5, 0.5, 0.5], ["As", "16e", 0.3751, 0.3751, 0.3751], ["As", "16e", 0.875, 0.875, 0.875]], "starting_structure": "an ordered model of a disordered alloy, made by putting other elements into a structure from the Materials Project or the Crystallography Open Database and relaxing it with the learned potential PET-OMat"}, "defect_in_r²SCAN": {"supercell_vectors_Å": [[0.0, 11.34, 0.0], [-11.34, 0.0, 0.0], [0.0, 0.0, 11.34]], "the_16_nearest_atoms_from_the_guest_by_charge_Å": {"+1": [["As", 1.45, 1.45, 1.49], ["As", 1.45, -1.49, -1.46], ["As", -1.49, 1.45, -1.46], ["As", -1.48, -1.49, 1.48], ["Ga", 2.88, -0.02, 0.02], ["Ga", -0.02, 2.88, 0.01], ["Ga", -0.02, -0.02, -2.89], ["Ga", -2.91, -0.02, 0.01], ["Ga", -0.02, -0.02, 2.91], ["Ga", -0.02, -2.91, 0.01], ["As", 4.24, 1.41, -1.42], ["As", 1.41, 4.24, -1.42], ["As", 1.4, 1.41, -4.26], ["As", -1.46, 4.24, 1.44], ["As", 4.24, -1.46, 1.44], ["As", -1.45, -1.45, -4.25]]}}}, "notes": {"on all the methods": ["Charges from +4 to 0 were calculated, in a supercell of 64 atoms whose images lie 11.3 Å apart. There, at one mean-value k-point, away from Γ, VASP relaxed 127 defect structures with PBEsol, and then, with r²SCAN, the best at each charge that the defect held. A relaxation stops, often at its first step in the second functional, once it is predicted to gain under 4 meV more in the first or 8 meV in the second (16 after its first step), and that gain is counted. One that runs out of steps may have up to 50 meV left. The size correction (after Kumagai and Oba) uses a static permittivity of 13.1. Of the structures in PBEsol, 60 began from random places, at charges of +3, +2 and +1. An earlier best structure at each such charge was also relaxed further in PBEsol, towards a tolerance of 0.2 meV. Where PBEsol left other forms near the best there, the lowest few were relaxed in r²SCAN too. Last, three in PBEsol began from the best structure of a nearby charge. That stage, with its finds carried to nearby charges, lowered the first supercell's own state by 0.18 eV at +3 and 0.21 eV at +1.", "Only its likeliest places and some random ones were calculated, so a lower one may have been missed.", "A guest that takes a host atom's site, and leaves that atom between the others, can count as this defect too, but the search often misses such forms. The values aren't compared with those of the two as separate defects, which may cost less.", "Only the nearest neighbours are listed, so longer bonds may be left out.", "Every value leaves out spin–orbit coupling, which in r²SCAN narrows the host's gap by 0.10 eV (10%).", "The host was relaxed with its symmetry kept. On a coarser k-mesh that both codes took, VASP's gap with the supercell's PAW files differs from our DFT code's in HSE06 by −0.015 eV (−1.0%), and in DD-RSH-CAM by −0.066 eV (−3.8%). The conduction-band bottom is set by our DFT code's gap, so depths below it from VASP's cells would change by as much against VASP's own.", "DD-RSH-CAM's share of exact exchange comes from the electronic permittivity in r²SCAN, and wasn't made self-consistent. Fitted to the screening in the random-phase approximation on r²SCAN's bands, its inverse range is 1.20 Å⁻¹.", "The search can still miss a lower structure. In 91 settled defects of a random sample, twelve further random starting structures at each charge that they held lowered the least energy at some Fermi level by over 0.1 eV in 11, in r²SCAN's first supercell. The median of those falls was 0.4 eV (17% of the gap), and the largest 1.9 eV. Counting unstable charges too, 27 of 424 states fell by over 0.1 eV. This record's search had one more round than was tested there, and how often that still misses a structure wasn't measured.", "At a charge of +3 and +1, the search's last stage replaced its earlier state, for a gain of under 0.5 eV. That earlier state could still be the lower in a larger supercell or a hybrid.", "To scale any error here, 0.1 eV is 6.7% of this crystal's gap in HSE06. The tests and other runs of ours that the methods' notes cite mostly used earlier builds of the programs."], "on r²SCAN": ["Aligned by the mean electrostatic potential, HSE06's valence-band top lies 0.17 eV below r²SCAN's, and its conduction-band bottom 0.25 eV above r²SCAN's, whose gap is 1.06 eV with the supercell's settings. Unless it is said below, a deep level stays put while those edges move, so its depth changes by that edge's shift.", "With r²SCAN, VASP also relaxed the states that are stable or nearly so in a larger supercell, of 128 atoms whose images lie 16.0 Å apart, and corrected them likewise. That changed their energies by +0.01 eV at +2 and 0.00 eV at +1. In that cell they and the perfect crystal were last relaxed with four k-points in place of one, which by itself changed their energies by up to 0.02 eV. The results include those changes, while the structures are the first cell's. Any other charge takes the change of the nearest one that was repeated. Counting from the valence-band top, the first cell alone gave (+1/0) not settled.", "The level (+1/0) isn't given: a further electron may well be held like the one before it, but this method can't show how deeply. It isn't known whether the defect can turn negative.", "At a charge of +1, with five unpaired electrons and 93% of the atoms' spin on one Cr, it has 4 As at 2.53 to 2.57 Å and 6 Ga at 2.88 to 2.91 Å.", "These energies put the crystal 2 meV per atom above its competing phases of other formulas, which is within the functional's error, so it is taken as level with them, which narrows the chemical potentials' range or fixes them. From its element at 0 K, whatever else that would form, it costs 0.07 eV less.", "Where Cr has a partly filled d or f shell, its levels are less sure, since r²SCAN misplaces such a shell.", "These further numbers aren't settled. A state at a charge of 0 isn't counted, since some of the charge is in a band. If it is counted, then by r²SCAN's own states, at +4, +3, +2, +1 and 0, (+1/0) lies 0.34 eV inside the conduction band. A carrier in a wide orbital is counted from its band edge there, and moves with it from r²SCAN to HSE06. The energy of so spread an electron depends on the cell. At its one k-point, the perfect crystal's lowest empty level lies 0.50 eV above the conduction-band bottom.", "These numbers aren't settled, and are only for information. With the Fermi level at the valence-band top, the formation energy came out at 2.69 eV or less at a charge of 0. A bound isn't a run's energy, but that of the next charge with a weakly bound carrier added.", "With the Fermi level at the valence-band top, the formation energy is 2.87 eV at a charge of +4. By these runs that charge is never stable, and in a larger cell the defect may not keep it.", "The chemical potentials rest on energies at 0 K in r²SCAN, by our DFT code, of the elements, the host and any competing phases, each relaxed within its symmetry and searched for lower magnetic states in small cells. Those phases were picked from lists of known and predicted crystals by earlier calculations and learned potentials' estimates, so one may have been missed. Unmeasured cells that seem to be only the host with a little of the guest weren't counted."], "on HSE06": ["Our DFT code then relaxed the perfect cell and six of the defect's structures in HSE06, on the same lattice. The perfect cell's atoms hardly moved. The valence-band top and the gap of 1.48 eV are HSE06's by our DFT code for the crystal's own cell, whose atoms were relaxed likewise, but on a k-mesh and with its symmetry kept. That hardly changed the gap.", "At each structure's end our DFT code searched for a lower electronic state, with the net spin free. The atoms were held in that search, so it can miss a state that is lower only once they have moved. For the states that count it found none more than 0.03 eV lower.", "With r²SCAN, VASP also relaxed the states that are stable or nearly so in a larger supercell, of 128 atoms whose images lie 16.0 Å apart, and corrected them likewise. That changed their energies by +0.01 eV at +2 and 0.00 eV at +1. In that cell they and the perfect crystal were last relaxed with four k-points in place of one, which by itself changed their energies by up to 0.02 eV. HSE06 wasn't run in that cell, and its energies at those charges are given the same changes. Any other charge takes the change of the nearest one that was repeated.", "As the Fermi level rises through the gap, the defect's charge goes from +1 to 0. (+1/0) isn't settled: at a charge of 0, a further electron may well be held like the one before it, but this method can't show by how much. It isn't known whether the defect can turn negative.", "Counting from the valence-band top, the study from r²SCAN's energies, in the same gap, has (+1/0) not settled.", "At a charge of +1, with five unpaired electrons and 80% of the atoms' spin on one Cr, it has 4 As at 2.53 to 2.57 Å and 6 Ga at 2.88 to 2.91 Å.", "In HSE06 some of the charge is in a band at a charge of 0, so that state is left out.", "The defect's own relaxation in HSE06 gained 0.01 eV at +4, 0.02 eV at +3, 0.01 eV at +2 and 0.00 eV at +1.", "Where Cr has a partly filled d or f shell, its levels are less sure, since its starting structures and spins come from semilocal functionals, and a hybrid too can misplace such a shell.", "These further numbers aren't settled. A state at a charge of 0 isn't counted, since some of the charge is in a band. If it is counted, then by HSE06's own states, at +4, +3, +2, +1 and 0, (+1/0) lies 0.23 eV inside the conduction band. The energy of so spread an electron depends on the cell. At its one k-point, the perfect crystal's lowest empty level lies 0.50 eV above the conduction-band bottom, and the electron gains up to 0.09 eV by exchange with itself."], "on DD-RSH-CAM": ["Our DFT code then relaxed the perfect cell and six of the defect's structures in DD-RSH-CAM, on the same lattice. The perfect cell's atoms moved by up to 0.01 Å, which gained 0.00 eV, and the defect's structures were given the same moves beforehand. The valence-band top and the gap of 1.71 eV are DD-RSH-CAM's by our DFT code for the crystal's own cell, whose atoms were relaxed likewise, but on a k-mesh and with its symmetry kept. That hardly changed the gap. DD-RSH-CAM's share of exact exchange falls from 100% at short range to 9% at long range, which is the inverse of the crystal's electronic permittivity, and is half way between at 0.4 Å.", "At each structure's end our DFT code searched for a lower electronic state, with the net spin free. The atoms were held in that search, so it can miss a state that is lower only once they have moved. For the states that count it found none more than 0.03 eV lower.", "With r²SCAN, VASP also relaxed the states that are stable or nearly so in a larger supercell, of 128 atoms whose images lie 16.0 Å apart, and corrected them likewise. That changed their energies by +0.01 eV at +2 and 0.00 eV at +1. In that cell they and the perfect crystal were last relaxed with four k-points in place of one, which by itself changed their energies by up to 0.02 eV. DD-RSH-CAM wasn't run in that cell, and its energies at those charges are given the same changes. Any other charge takes the change of the nearest one that was repeated.", "As the Fermi level rises through the gap, the defect's charge goes from +2 to +1, then 0. (+2/+1) lies 0.14 eV above the valence-band top and 1.57 eV below the conduction-band bottom. (+1/0) isn't settled: at a charge of 0, a further electron may well be held like the one before it, but this method can't show by how much. It isn't known whether the defect can turn negative.", "Counting from the valence-band top, the study from r²SCAN's energies, in HSE06's gap of 1.5 eV, has (+1/0) not settled.", "At a charge of +2, with four unpaired electrons and 91% of the atoms' spin on one Cr, it has 3 Ga at 2.67 Å, 1 Al at 2.69 Å and 6 As at 2.73 to 2.86 Å. At a charge of +1, with five unpaired electrons and 83% of the atoms' spin on one Cr, it has 4 As at 2.55 to 2.58 Å and 6 Ga at 2.90 Å.", "In DD-RSH-CAM some of the charge is in a band at a charge of +4, +3 and 0, so those are left out.", "The defect's own relaxation in DD-RSH-CAM gained 0.03 eV at +2 and 0.01 eV at +1.", "Where Cr has a partly filled d or f shell, its levels are less sure, since its starting structures and spins come from semilocal functionals, and a hybrid too can misplace such a shell. That near the valence-band top, and at so high a charge, (+2/+1) may not lie in the gap at all, given the error of the correction for the cell's size.", "These further numbers aren't settled. A state at a charge of 0 isn't counted, since some of the charge is in a band. If it is counted, then by DD-RSH-CAM's own states, at +4, +3, +2, +1 and 0, (+1/0) lies 0.06 eV inside the conduction band. The energy of so spread an electron depends on the cell. At its one k-point, the perfect crystal's lowest empty level lies 0.39 eV above the conduction-band bottom, and the electron gains up to 0.15 eV by exchange with itself."]}, "run_times": ["HSE06 single point, with a search for lower states, in our DFT code (64 atoms): 649 s on 8 vCPUs (Intel Xeon).", "HSE06 relaxation, with a search for lower states, in our DFT code, 7 runs (64 to 65 atoms): 321 to 5,752 s each on 8 vCPUs (AMD EPYC, Intel Xeon).", "HSE06 band edges of the host in our DFT code, 2 runs (16 atoms): 48 to 56 s each on 16 vCPUs (Intel Xeon).", "HSE06 relaxation of the host's own cell in our DFT code (16 atoms): 37 s on 16 vCPUs (Intel Xeon).", "DD-RSH-CAM single point, with a search for lower states, in our DFT code (64 atoms): 719 s on 8 vCPUs (Intel Xeon).", "DD-RSH-CAM relaxation, with a search for lower states, in our DFT code, 7 runs (64 to 65 atoms): 286 to 12,594 s each on 8 vCPUs (AMD EPYC, Intel Xeon).", "DD-RSH-CAM band edges of the host in our DFT code, 2 runs (16 atoms): 64 to 87 s each on 16 vCPUs (AMD EPYC, Intel Xeon).", "DD-RSH-CAM relaxation of the host's own cell in our DFT code (16 atoms): 61 s on 8 vCPUs (AMD EPYC).", "HSE06 single point of a reference in our DFT code (2 atoms): 29 s on 8 vCPUs (AMD EPYC).", "r²SCAN single point, with a search for lower states, in our DFT code, 2 runs (64 to 65 atoms): 185 to 211 s each on 8 vCPUs (Intel Xeon).", "r²SCAN single point of a reference in our DFT code (2 atoms): 8 s on 8 vCPUs (AMD EPYC)."]}